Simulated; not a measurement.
{"material": "amorphous La₆₆Hf₁₇Zr₁₇ oxide", "family": "amorphous high-κ oxides", "design": {"base": "La", "second": "Zr", "second_percent": 17, "third": "Hf", "third_percent": 17, "fourth": null, "fourth_percent": 0, "nitrogen": 0}, "nominal_atomic_percent": {"Hf": 6.37, "La": 24.72, "O": 62.55, "Zr": 6.37}, "method": "One cell of this glass, which learned potentials quenched from the melt and DFT then relaxed. One cell's values scatter about the glass's. Springs kept the hot anions from pairing. So fast a quench leaves more disorder than a real glass has, and the composition may really crystallise or unmix. VASP then calculated the cells in r²SCAN+rVV10 at one k-point, without spin. A cell counts as relaxed if no force is over 0.15 eV/Å. A learned potential proposes how the ions follow a strain or a field, and directions in which it slides are pinned. That can leave one cell's modulus a fifth too high. The moduli are Voigt's averages, an upper bound. Neighbours are counted within 1.32 times the cation's usual distance to its three nearest anions, and their means are over the cations. The mean bond length averages each kind of bond's median. The formation energy is from the elements' crystals and molecules, whose runs had their own cutoff and k-meshes, with no correction. The electrons' responses are plain r²SCAN's. The spectrum is of independent electrons on a finer mesh, with the empty bands raised by HSE06's shift. Tauc's line is fitted where α is 30,000 to 200,000 per cm, and no gap is given where it ends well below the cells' lowest transitions. The index is at 633 nm, from ε∞ in a finite field, with that spectrum's dispersion.", "check_against_measurements": {"summary": "Against measurements on dense films and bulk glasses of oxides and oxynitrides, this method's mean error, and its root-mean-square error in a change, were: density 1% low and 5% (45 cases); Young's modulus 18% low and 21% (29 cases); index 1% high and 3% (34 cases); dielectric constant κ 3% low and 37% (76 cases); Tauc gap 13% low and 23% (31 cases, and 1 with no value). Over amorphous materials of all sorts, they were 1% high and 2% for 50 bond lengths, and 1% high and 13% for 53 coordination numbers. No formation energy or thermal conductivity was compared.", "properties": {"density": {"bar": "met", "least_change_taken_as_resolved": "12%"}, "Young's modulus": {"bar": "missed, with an error in a change of 21% (23% among films), against a bar of 11% and 64% for predicting no change", "least_change_taken_as_resolved": "26%"}, "refractive index": {"bar": "missed, with an error in a change of 4.1% among films, against a bar of 3.5% and 19% for predicting no change", "least_change_taken_as_resolved": "7%"}, "dielectric constant κ": {"bar": "missed, with an error in a change of 37% (45% among films), against a bar of 15% and 90% for predicting no change", "least_change_taken_as_resolved": "57%"}, "Tauc gap": {"bar": "missed, with an error in a change of 23%, against a bar of 9% and 39% for predicting no change", "least_change_taken_as_resolved": "26%"}, "mean bond length": {"bar": "missed, with an error in a change of 2.7% among films, against a bar of 2% and 22% for predicting no change", "least_change_taken_as_resolved": "4%"}, "mean coordination number": {"bar": "missed, with an error in a change of 13% (15% among films), against a bar of 10% and 69% for predicting no change", "least_change_taken_as_resolved": "17%"}}}, "known_limit": "In the comparison with measurements, five of nine films with much La or Zr had a calculated κ of 1.6 to 1.8 times the measured one, though two of LaLuO₃ had a third too little. So a rise in κ that comes from adding either may not be real.", "atoms_in_the_cell": {"Hf": 6, "La": 24, "O": 60, "Zr": 6}, "density_g_per_cm3": 6.735, "youngs_modulus_gpa": 101.863, "mean_coordination": 6.667, "mean_bond_length_angstrom": 2.364, "formation_energy_ev_per_atom": -3.743, "static_dielectric_constant": 25.671, "refractive_index": 2.105, "tauc_gap_ev": 5.094, "bulk_modulus_gpa": 107.174, "shear_modulus_gpa": 37.963, "electronic_dielectric_constant": 4.291, "hse06_gap_between_levels_at_gamma_ev": 4.734, "failures": [], "structure_from_the_learned_potential": {"cubic_cell_side_angstrom": 11.344, "positions_angstrom": {"Hf": [[6.685, 5.166, 0.856], [11.17, 6.203, 8.043], [3.08, 6.283, 5.329], [6.902, 0.04, 9.486], [7.394, 9.284, 0.209], [1.486, 0.069, 0.233]], "La": [[5.08, 1.92, 0.773], [1.092, 3.017, 2.56], [4.007, 9.318, 0.267], [3.268, 0.056, 4.248], [1.062, 3.185, 9.938], [4.689, 3.504, 3.991], [7.81, 6.948, 9.162], [0.928, 8.859, 2.679], [2.993, 0.466, 8.357], [8.57, 3.328, 3.332], [3.152, 6.58, 8.597], [2.076, 3.341, 6.451], [9.445, 0.603, 1.227], [11.037, 8.681, 10.468], [11.128, 5.89, 4.728], [5.306, 3.766, 8.769], [3.208, 5.636, 0.963], [6.716, 5.813, 5.954], [1.234, 8.945, 6.438], [10.244, 0.463, 8.263], [8.88, 9.039, 5.705], [10.246, 5.271, 0.562], [6.807, 1.372, 6.21], [5.353, 9.475, 6.607]], "O": [[4.846, 9.495, 4.235], [1.622, 1.861, 4.601], [10.228, 6.63, 9.844], [1.616, 6.204, 6.722], [0.981, 10.494, 4.376], [3.447, 3.15, 1.982], [6.034, 9.483, 9.982], [11.271, 10.289, 0.897], [10.601, 10.503, 6.349], [10.555, 7.519, 6.587], [9.151, 2.959, 0.61], [10.064, 7.937, 3.886], [6.903, 11.295, 0.393], [1.662, 7.591, 4.514], [5.393, 0.294, 8.097], [9.051, 5.568, 7.814], [3.171, 7.402, 10.736], [5.814, 9.193, 1.706], [7.968, 11.113, 7.796], [8.81, 0.878, 10.108], [7.557, 3.095, 7.895], [5.116, 0.701, 2.825], [7.195, 7.701, 3.852], [7.746, 4.82, 10.475], [5.351, 6.374, 1.614], [2.208, 4.708, 4.304], [9.549, 1.85, 6.033], [8.96, 4.844, 5.211], [10.143, 2.984, 8.941], [4.958, 4.432, 11.053], [1.313, 5.188, 9.113], [4.896, 6.138, 4.344], [0.595, 1.75, 0.527], [7.629, 7.285, 0.403], [7.88, 0.977, 2.927], [10.738, 4.515, 2.881], [8.414, 9.623, 2.01], [7.222, 7.947, 6.891], [10.592, 7.456, 1.293], [1.016, 7.938, 8.62], [6.43, 2.029, 10.068], [4.391, 1.776, 5.54], [7.084, 10.627, 5.043], [3.055, 2.785, 8.694], [3.408, 0.314, 10.794], [4.021, 4.772, 6.521], [10.58, 1.496, 3.305], [6.405, 3.558, 2.025], [3.835, 7.728, 6.646], [3.136, 10.44, 6.514], [0.879, 1.335, 7.144], [6.75, 3.429, 5.002], [8.33, 5.533, 2.139], [2.478, 10.54, 1.778], [5.894, 5.894, 8.298], [1.136, 4.524, 0.529], [0.923, 10.917, 9.671], [8.837, 9.412, 10.169], [3.255, 7.834, 2.2], [11.242, 4.404, 6.75]], "Zr": [[11.27, 0.811, 5.101], [9.338, 3.741, 6.921], [8.705, 7.566, 2.47], [8.403, 2.883, 10.04], [5.129, 7.793, 3.116], [6.641, 10.774, 3.045]]}}, "structure_relaxed_by_dft": {"cubic_cell_side_angstrom": 11.338, "positions_angstrom": {"Hf": [[6.664, 5.178, 0.834], [11.167, 6.196, 8.038], [3.071, 6.286, 5.325], [6.891, 0.032, 9.477], [7.405, 9.272, 0.201], [1.498, 0.05, 0.23]], "La": [[5.071, 1.915, 0.767], [1.094, 3.04, 2.565], [4.035, 9.326, 0.274], [3.268, 0.053, 4.252], [1.047, 3.17, 9.939], [4.683, 3.489, 3.98], [7.806, 6.949, 9.151], [0.939, 8.85, 2.684], [2.998, 0.477, 8.341], [8.553, 3.332, 3.317], [3.173, 6.551, 8.589], [2.061, 3.374, 6.477], [9.482, 0.598, 1.231], [11.051, 8.651, 10.466], [11.109, 5.899, 4.729], [5.307, 3.753, 8.755], [3.205, 5.65, 0.943], [6.724, 5.828, 5.949], [1.227, 8.945, 6.442], [10.243, 0.449, 8.278], [8.873, 9.051, 5.709], [10.233, 5.265, 0.562], [6.819, 1.374, 6.198], [5.362, 9.471, 6.611]], "O": [[4.84, 9.494, 4.232], [1.618, 1.882, 4.609], [10.236, 6.599, 9.847], [1.608, 6.187, 6.716], [0.979, 10.501, 4.368], [3.438, 3.151, 1.97], [6.049, 9.448, 9.951], [11.281, 10.272, 0.897], [10.597, 10.505, 6.351], [10.524, 7.514, 6.597], [9.184, 2.955, 0.602], [10.054, 7.962, 3.897], [6.847, 11.265, 0.375], [1.661, 7.588, 4.526], [5.393, 0.309, 8.093], [9.047, 5.558, 7.819], [3.137, 7.46, 10.711], [5.834, 9.165, 1.709], [7.972, 11.097, 7.795], [8.798, 0.865, 10.126], [7.56, 3.079, 7.887], [5.102, 0.697, 2.813], [7.197, 7.69, 3.866], [7.741, 4.803, 10.464], [5.339, 6.364, 1.639], [2.197, 4.717, 4.295], [9.538, 1.856, 6.014], [8.937, 4.852, 5.221], [10.139, 2.982, 8.94], [4.93, 4.483, 11.018], [1.324, 5.159, 9.09], [4.887, 6.129, 4.354], [0.623, 1.732, 0.546], [7.586, 7.272, 0.38], [7.869, 0.983, 2.891], [10.723, 4.53, 2.891], [8.411, 9.618, 1.994], [7.225, 7.956, 6.905], [10.585, 7.449, 1.311], [1.005, 7.927, 8.601], [6.434, 2.035, 10.078], [4.398, 1.761, 5.554], [7.079, 10.635, 5.03], [3.063, 2.787, 8.71], [3.416, 0.302, 10.786], [4.004, 4.774, 6.535], [10.571, 1.49, 3.301], [6.395, 3.56, 1.994], [3.831, 7.724, 6.656], [3.136, 10.427, 6.519], [0.882, 1.343, 7.157], [6.737, 3.423, 4.991], [8.315, 5.539, 2.117], [2.49, 10.516, 1.771], [5.883, 5.892, 8.293], [1.135, 4.53, 0.537], [0.913, 10.922, 9.663], [8.865, 9.389, 10.162], [3.248, 7.81, 2.213], [11.23, 4.404, 6.733]], "Zr": [[11.271, 0.825, 5.101], [9.331, 3.737, 6.918], [8.708, 7.563, 2.477], [8.398, 2.874, 10.045], [5.12, 7.787, 3.124], [6.641, 10.774, 3.029]]}}, "run_times": ["melt and quench on the learned potential PET-MAD-S 1.6 (with VASP's single points, to correct its pressure), 6 runs (96 to 104 atoms): 6,926 to 13,780 s each on 4 vCPUs (AMD EPYC).", "r²SCAN+rVV10 relaxation in VASP, 6 runs (96 to 104 atoms): 772 to 5,467 s each on 16 vCPUs (AMD EPYC, Intel Xeon).", "r²SCAN response to a field in VASP, 4 runs (96 to 104 atoms): 3,864 to 5,807 s each on 16 vCPUs (AMD EPYC).", "r²SCAN+rVV10 force constants in VASP, 4 runs (96 to 104 atoms): 1,505 to 2,125 s each on 16 vCPUs (AMD EPYC).", "r²SCAN+rVV10 elastic constants in VASP, 6 runs (96 to 104 atoms): 1,849 to 4,396 s each on 16 vCPUs (AMD EPYC, Intel Xeon).", "HSE06 levels in VASP, 4 runs (96 to 104 atoms): 381 to 630 s each on 16 vCPUs (AMD EPYC, Intel Xeon).", "r²SCAN optical spectrum in VASP, 4 runs (96 to 104 atoms): 928 to 1,881 s each on 16 vCPUs (AMD EPYC, Intel Xeon)."]}